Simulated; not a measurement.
{"material": "amorphous Sn₄₄In₂₉Zn₁₇W₁₀ oxide", "family": "amorphous oxide semiconductors", "design": {"base": "Sn", "second": "In", "second_percent": 29, "third": "Zn", "third_percent": 17, "fourth": "W", "fourth_percent": 10}, "nominal_atomic_percent": {"In": 10.41, "O": 64.09, "Sn": 15.8, "W": 3.59, "Zn": 6.1}, "method": "One cell of this glass, which learned potentials quenched from the melt and DFT then relaxed. One cell's values scatter about the glass's. Springs kept the hot anions from pairing. So fast a quench leaves more disorder than a real glass has, and the composition may really crystallise or unmix. VASP then calculated the cells in r²SCAN+rVV10 at one k-point, without spin. A cell counts as relaxed if no force is over 0.15 eV/Å. A learned potential proposes how the ions follow a strain or a field, and directions in which it slides are pinned. That can leave one cell's modulus a fifth too high. The moduli are Voigt's averages, an upper bound. Neighbours are counted within 1.32 times the cation's usual distance to its three nearest anions, and their means are over the cations. The mean bond length averages each kind of bond's median. The formation energy is from the elements' crystals and molecules, whose runs had their own cutoff and k-meshes, with no correction. The electrons' responses are plain r²SCAN's. The spectrum is of independent electrons on a finer mesh, with the empty bands raised by HSE06's shift. Tauc's line is fitted where α is 30,000 to 200,000 per cm, and no gap is given where it ends well below the cells' lowest transitions. The index is at 633 nm, from ε∞ in a finite field, with that spectrum's dispersion.", "check_against_measurements": {"summary": "Against measurements on dense films and bulk glasses of oxides and oxynitrides, this method's mean error, and its root-mean-square error in a change, were: density 1% low and 5% (45 cases); Young's modulus 18% low and 21% (29 cases); index 1% high and 3% (34 cases); dielectric constant κ 3% low and 37% (76 cases); Tauc gap 13% low and 23% (31 cases, and 1 with no value). Over amorphous materials of all sorts, they were 1% high and 2% for 50 bond lengths, and 1% high and 13% for 53 coordination numbers. No formation energy or thermal conductivity was compared.", "properties": {"density": {"bar": "met", "least_change_taken_as_resolved": "12%"}, "Young's modulus": {"bar": "missed, with an error in a change of 21% (23% among films), against a bar of 11% and 64% for predicting no change", "least_change_taken_as_resolved": "26%"}, "refractive index": {"bar": "missed, with an error in a change of 4.1% among films, against a bar of 3.5% and 19% for predicting no change", "least_change_taken_as_resolved": "7%"}, "dielectric constant κ": {"bar": "missed, with an error in a change of 37% (45% among films), against a bar of 15% and 90% for predicting no change", "least_change_taken_as_resolved": "57%"}, "mean bond length": {"bar": "missed, with an error in a change of 2.7% among films, against a bar of 2% and 22% for predicting no change", "least_change_taken_as_resolved": "4%"}, "mean coordination number": {"bar": "missed, with an error in a change of 13% (15% among films), against a bar of 10% and 69% for predicting no change", "least_change_taken_as_resolved": "17%"}}}, "atoms_in_the_cell": {"In": 10, "O": 63, "Sn": 15, "W": 4, "Zn": 6}, "density_g_per_cm3": 6.561, "youngs_modulus_gpa": 94.197, "mean_coordination": 5.4, "mean_bond_length_angstrom": 2.062, "formation_energy_ev_per_atom": -1.816, "bulk_modulus_gpa": 101.778, "shear_modulus_gpa": 34.998, "failures": [], "structure_from_the_learned_potential": {"cubic_cell_side_angstrom": 10.882, "positions_angstrom": {"In": [[2.778, 6.155, 9.525], [2.709, 9.806, 0.526], [1.859, 10.509, 8.081], [4.419, 3.286, 4.326], [0.741, 6.709, 1.312], [3.425, 8.276, 3.804], [9.182, 1.161, 7.646], [9.567, 3.163, 4.964], [10.705, 4.039, 9.89], [7.992, 6.363, 0.063]], "O": [[1.317, 2.746, 0.462], [10.607, 2.504, 2.957], [2.606, 1.363, 5.855], [4.875, 4.453, 2.588], [7.67, 3.061, 4.079], [9.836, 4.977, 8.261], [8.287, 6.018, 5.965], [1.875, 5.815, 7.572], [7.119, 1.122, 8.302], [0.05, 10.391, 9.262], [2.517, 8.399, 8.302], [1.098, 5.537, 10.56], [2.549, 2.469, 3.353], [9.754, 4.882, 3.774], [8.616, 3.247, 6.91], [3.911, 2.28, 8.265], [10.288, 7.622, 2.66], [4.445, 6.458, 8.092], [9.058, 1.021, 5.397], [5.182, 1.481, 3.588], [0.551, 3.518, 5.89], [8.946, 9.909, 7.17], [1.916, 8.29, 2.397], [10.527, 7.557, 5.57], [3.995, 10.348, 7.397], [5.519, 9.089, 9.72], [4.668, 9.974, 1.356], [4.424, 7.162, 2.264], [0.541, 1.314, 7.3], [10.624, 7.86, 8.484], [2.647, 0.403, 9.886], [5.032, 5.159, 5.081], [0.09, 10.431, 3.988], [9.729, 9.98, 0.901], [3.409, 10.246, 4.339], [6.324, 3.305, 9.828], [3.632, 4.323, 10.368], [3.442, 7.783, 10.708], [5.485, 2.136, 5.97], [8.4, 9.232, 9.683], [8.474, 8.656, 4.476], [2.655, 7.218, 5.478], [8.928, 4.295, 0.414], [7.066, 0.63, 0.191], [9.527, 2.216, 9.561], [6.315, 10.612, 5.459], [1.611, 0.126, 1.911], [7.777, 6.423, 8.742], [0.961, 9.578, 6.448], [1.584, 3.251, 8.675], [3.13, 3.817, 6.072], [5.33, 7.761, 4.6], [7.582, 6.045, 2.978], [5.971, 5.934, 0.293], [4.35, 2.133, 0.735], [1.291, 4.813, 2.395], [0.897, 8.696, 0.196], [6.323, 8.425, 7.157], [6.445, 4.456, 7.462], [6.87, 2.961, 1.495], [7.154, 8.143, 1.09], [9.813, 7.217, 0.055], [7.247, 0.15, 2.753]], "Sn": [[4.578, 8.511, 8.074], [7.197, 1.197, 4.475], [3.629, 5.739, 6.411], [5.839, 2.626, 7.929], [9.989, 9.65, 5.524], [5.273, 4.068, 0.63], [9.241, 6.761, 4.159], [5.675, 6.165, 3.442], [7.931, 2.472, 10.702], [5.255, 7.999, 0.615], [2.987, 2.381, 10.064], [4.443, 0.355, 5.692], [1.138, 7.596, 6.924], [0.237, 9.509, 2.227], [5.639, 0.861, 1.691]], "W": [[1.736, 2.694, 6.884], [1.241, 3.067, 2.268], [10.203, 8.893, 9.935], [8.198, 5.089, 7.47]], "Zn": [[6.758, 8.758, 5.316], [6.809, 10.464, 9.442], [7.981, 9.776, 1.514], [1.898, 0.44, 3.865], [8.237, 4.18, 2.529], [8.015, 8.302, 7.977]]}}, "structure_relaxed_by_dft": {"cubic_cell_side_angstrom": 10.862, "positions_angstrom": {"In": [[2.777, 6.132, 9.509], [2.707, 9.793, 0.521], [1.848, 10.491, 8.062], [4.413, 3.282, 4.313], [0.746, 6.703, 1.311], [3.427, 8.269, 3.788], [9.172, 1.144, 7.65], [9.538, 3.167, 4.981], [10.692, 4.031, 9.868], [7.977, 6.356, 0.095]], "O": [[1.301, 2.725, 0.434], [10.55, 2.491, 2.924], [2.598, 1.359, 5.851], [4.869, 4.439, 2.577], [7.65, 3.065, 4.082], [9.813, 4.961, 8.235], [8.262, 6.026, 5.956], [1.867, 5.789, 7.552], [7.105, 1.096, 8.269], [0.021, 10.397, 9.222], [2.509, 8.382, 8.293], [1.083, 5.547, 10.525], [2.535, 2.461, 3.353], [9.749, 4.877, 3.785], [8.553, 3.232, 6.923], [3.934, 2.276, 8.266], [10.27, 7.619, 2.651], [4.444, 6.433, 8.091], [9.054, 1.023, 5.394], [5.161, 1.469, 3.587], [0.541, 3.538, 5.875], [8.925, 9.883, 7.15], [1.914, 8.29, 2.386], [10.52, 7.539, 5.551], [3.99, 10.319, 7.382], [5.496, 9.064, 9.714], [4.658, 9.942, 1.376], [4.396, 7.125, 2.254], [0.522, 1.324, 7.273], [10.601, 7.848, 8.458], [2.637, 0.397, 9.862], [5.031, 5.156, 5.068], [0.091, 10.429, 3.976], [9.714, 9.984, 0.891], [3.412, 10.228, 4.337], [6.359, 3.304, 9.811], [3.627, 4.312, 10.352], [3.423, 7.767, 10.689], [5.482, 2.141, 5.96], [8.374, 9.219, 9.672], [8.466, 8.651, 4.455], [2.672, 7.214, 5.476], [8.927, 4.287, 0.44], [7.048, 0.619, 0.192], [9.516, 2.203, 9.557], [6.309, 10.594, 5.463], [1.609, 0.159, 1.897], [7.748, 6.406, 8.751], [0.965, 9.565, 6.426], [1.585, 3.247, 8.658], [3.13, 3.808, 6.062], [5.336, 7.764, 4.568], [7.58, 6.036, 2.965], [5.956, 5.92, 0.288], [4.346, 2.116, 0.726], [1.291, 4.786, 2.363], [0.897, 8.698, 0.172], [6.309, 8.388, 7.149], [6.396, 4.476, 7.438], [6.856, 2.942, 1.506], [7.131, 8.125, 1.107], [9.795, 7.212, 0.058], [7.251, 0.161, 2.756]], "Sn": [[4.567, 8.488, 8.064], [7.189, 1.196, 4.478], [3.636, 5.723, 6.404], [5.855, 2.628, 7.914], [9.977, 9.638, 5.509], [5.271, 4.052, 0.624], [9.23, 6.755, 4.147], [5.672, 6.151, 3.428], [7.937, 2.453, 10.716], [5.235, 7.973, 0.62], [2.982, 2.37, 10.044], [4.438, 0.361, 5.688], [1.138, 7.578, 6.91], [0.24, 9.512, 2.216], [5.628, 0.85, 1.698]], "W": [[1.726, 2.698, 6.866], [1.223, 3.034, 2.247], [10.182, 8.886, 9.918], [8.161, 5.092, 7.466]], "Zn": [[6.759, 8.741, 5.312], [6.782, 10.439, 9.419], [7.967, 9.76, 1.507], [1.905, 0.452, 3.871], [8.256, 4.166, 2.523], [8.017, 8.278, 7.959]]}}, "run_times": ["melt and quench on the learned potential PET-MAD-S 1.6 (with VASP's single points, to correct its pressure), 6 runs (97 to 102 atoms): 3,173 to 6,099 s each on 16 vCPUs (AMD EPYC, Intel Xeon).", "r²SCAN+rVV10 relaxation in VASP, 6 runs (97 to 102 atoms): 709 to 9,406 s each on 16 vCPUs (AMD EPYC, Intel Xeon).", "r²SCAN response to a field in VASP, 4 runs (97 to 102 atoms): 2,508 to 4,463 s each on 16 vCPUs (AMD EPYC).", "r²SCAN+rVV10 force constants in VASP, 4 runs (97 to 102 atoms): 1,375 to 2,088 s each on 16 vCPUs (AMD EPYC).", "r²SCAN+rVV10 elastic constants in VASP, 6 runs (97 to 102 atoms): 2,230 to 5,133 s each on 16 vCPUs (AMD EPYC, Intel Xeon).", "HSE06 levels in VASP, 4 runs (97 to 102 atoms): 241 to 526 s each on 16 vCPUs (AMD EPYC, Intel Xeon).", "r²SCAN optical spectrum in VASP, 4 runs (97 to 102 atoms): 1,117 to 2,421 s each on 16 vCPUs (AMD EPYC, Intel Xeon)."]}